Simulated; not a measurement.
{"formula": "BaAuInGe2", "space_group": "I4mm", "property": "orbital make-up of the electronic states", "method": {"name": "r²SCAN, with Löwdin's projections of the states", "program": "our DFT code", "known_error": "In our tests on 61 crystals, our DFT code and VASP agreed within 0.05 eV on a centre and 1 point on a share nine times in ten, but another choice of orbitals often changes a share by 10 to 60% of itself, and typically moves a centre by 0.1 eV, or by 0.3 for an early metal's d and 0.7 for a metal's p."}, "notes": ["Our DFT code projects the states on free atoms' orbitals, made orthogonal by Löwdin's method, and our own script averages over energy, so counts and shares are approximate.", "A shell's centre is the mean energy of the middle 80% of its filled states, over all its element's atoms, and its marks are the means around their 10% and 90% points. Its count includes its share of the bonds, so a formally empty shell has one too.", "Energies are from the Fermi level, and states are counted down to −12 eV, or −17 for Ba 5p, In 5s, In 5p, Ge 4s and Ge 4p. A shell may have gaps between its marks, so its centre is a mean and needn't be a level. Weight in a distant band can pull a mark far out, and the centre too.", "Densities of states are of both spins, and are converged to about 5%, except beside narrow peaks and in dips. Those at the Fermi level are averaged over about 0.1 eV, so beside a steep edge they take in its tail.", "The rest of the states lies in shells that aren't named, such as most elements' outer s, or in no orbital, as between the atoms. Most metals' empty p shells aren't projected on, so their neighbours' counts and shares take in part of that weight.", "The empty d shell of Ba is projected on for the shares, and not for the counts.", "The d shell of Ba is wide enough to take in part of the neighbours' states, so its weight at the Fermi level can be too high.", "These states are calculated without spin–orbit coupling, which would split Au 5d, Ba 5p and In 5p."], "values": {"filled_shells": {"Ba 5p": {"electrons_per_atom": 6.0, "centre_eV": -13.71, "lower_mark_eV": -13.8, "upper_mark_eV": -13.0}, "Au 5d": {"electrons_per_atom": 9.6, "centre_eV": -5.03, "lower_mark_eV": -6.0, "upper_mark_eV": -3.7}, "In 5s": {"electrons_per_atom": 1.3, "centre_eV": -5.59, "lower_mark_eV": -9.7, "upper_mark_eV": -1.9}, "In 5p": {"electrons_per_atom": 2.3, "centre_eV": -3.37, "lower_mark_eV": -10.1, "upper_mark_eV": -0.5}, "Ge 4s": {"electrons_per_atom": 1.6, "centre_eV": -8.11, "lower_mark_eV": -10.4, "upper_mark_eV": -2.6}, "Ge 4p": {"electrons_per_atom": 3.0, "centre_eV": -2.85, "lower_mark_eV": -7.0, "upper_mark_eV": -0.6}}, "states_at_the_fermi_level_per_eV_per_atom": 0.32, "mean_states_per_eV_per_atom_in_ranges_from_the_fermi_level": {"−1.5 to 0 eV": 0.45, "−0.3 to 0 eV": 0.42, "0 to 0.3 eV": 0.3, "0 to 1.5 eV": 0.29}, "shares_at_the_fermi_level_percent": {"Ge 4p": 48, "Ba 5d": 16, "In 5p": 15, "Au 5d": 6, "Ge 4s": 6, "In 5s": 2, "the rest": 6}, "states_at_the_fermi_level_per_eV_per_atom_of_its_element": {"Ba 5d": 0.26, "Au 5d": 0.1, "In 5s": 0.037, "In 5p": 0.24, "Ge 4s": 0.05, "Ge 4p": 0.38}}, "structure": {"cell": {"a": 4.786, "c": 10.767}, "sites": [["Ba", "2a", 0, 0, 0], ["Au", "2a", 0, 0, 0.3595], ["In", "2a", 0, 0, 0.6172], ["Ge", "4b", 0, 0.5, 0.2557]], "relaxed_in": "r²SCAN", "starting_structure": "a calculated one from the Open Quantum Materials Database"}, "ground_state": {"method": "r²SCAN", "program": "our DFT code", "energy_above_hull_meV_per_atom": 57, "magnetic_order": "none"}, "notes_on_the_results": {"notes": ["Within 1.5 eV of the Fermi level the density of states, per eV and atom and averaged over about 0.1 eV, is highest (0.58) at −1.10 eV. It stays above half of that from −2.88 to +0.38 eV, which reaches beyond those 1.5 eV. Within 1.5 eV of the Fermi level it is lowest (0.27) at +1.30 eV."]}, "run_times": {"this_property": ["Our DFT code, r²SCAN single point with density of states, 2 runs (5 atoms, 8×8×8 k-mesh, 15×15×15 k-mesh for the density of states): 45 to 64 s each on 4 vCPUs (AMD EPYC).", "Of these, the runs added for the analysis of the shells (methods run: r²SCAN) used 3.0 vCPU-minutes.", "Of these, the runs added for the analysis of the Fermi level (methods run: r²SCAN) used 4.3 vCPU-minutes.", "A calculation may also rest on runs that weren't added for it."]}}